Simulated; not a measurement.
{"formula": "Ba2MgReO6", "space_group": "Fm-3m", "property": "Bader charges", "method": {"name": "r²SCAN, with Bader's analysis of the density", "program": "our DFT code", "known_error": "In our tests on over 100 crystals, our DFT code's and VASP's mean charges of an element differed by 0.01 e in the median, and by about 0.3 e at most, in perchlorates, where our DFT code's match a calculation with all the electrons."}, "notes": ["A Bader charge is not an oxidation state: in a salt it's usually smaller, and in an alloy it also counts how the atoms share the space.", "Our own script averages the atoms' charges, and gives any maximum of the density on a bond between two like atoms of a non-metal or metalloid to those atoms.", "Electrons between the atoms, as in an electride, count as an atom's unless the density has a maximum there.", "The values leave out spin–orbit coupling.", "The remaining notes are on the crystal's structure and ground state.", "Without a U, r²SCAN can turn an insulating oxide or halide with moments into a metal.", "The magnetic orders were compared without spin–orbit coupling, which is strong on Re, and can change which is lowest.", "r²SCAN can give a metal moments that are too large, or that the real one lacks, and can choose the wrong order."], "caution": "The crystal's structure or ground state is in some doubt; see the notes after the results.", "values": {"mean_charges_e": {"Ba": 1.59, "Mg": 1.77, "Re": 2.79, "O": -1.29}, "mean_basin_volumes_Å3": {"Ba": 20.9, "Mg": 4.7, "Re": 9.2, "O": 12.7}}, "structure": {"cell": {"a": 8.084}, "sites": [["Ba", "8c", 0.25, 0.25, 0.25], ["Mg", "4a", 0, 0, 0], ["Re", "4b", 0.5, 0.5, 0.5], ["O", "24e", 0.2616, 0, 0]], "relaxed_in": "r²SCAN", "starting_structure": "a measured one from the Crystallography Open Database"}, "ground_state": {"method": "r²SCAN", "program": "our DFT code", "energy_above_hull_meV_per_atom": 0, "magnetic_order": "ferromagnetic"}, "notes_on_the_results": {"notes": ["The remaining notes are on the crystal's structure and ground state.", "The Re ions lie on a symmetry axis and, by a rough count from the net moment, may have their d level partly filled. Uniform strains that split it led to no clearly lower state, but no run started from a Jahn–Teller distortion that alternates from ion to ion. So r²SCAN could have missed a gap that needs such a distortion, or an order of the orbitals or charges."]}, "run_times": {"this_property": ["Our DFT code, r²SCAN single point with Bader charges (10 atoms, 1,024 k-points, spin-polarised): 39 s on 4 vCPUs (AMD EPYC)."]}}